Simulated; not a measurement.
{"material": "amorphous Ge₁₀Te₉₀ oxide", "nominal_atomic_percent": {"Ge": 3.33, "O": 66.67, "Te": 30.0}, "how_its_cells_were_made": "The learned potential PET-MAD-S 1.6 cooled 6 melts of about 100 atoms (starting temperature 2700 to 3300 K) at 60 to 72 K/ps, with its pressure corrected to DFT's, to 45% of their starting temperature, and then to 300 K in a few ps. VASP, in r²SCAN+rVV10 without spin, then relaxed each glass's atoms and volume at 0 K. Springs kept the hot anions from pairing. So fast a quench leaves more disorder than a real glass has, and the composition may really crystallise or unmix.", "cell": "Number 1 of 6. One cell's values scatter about the glass's.", "atoms_in_the_cell": {"Ge": 3, "O": 66, "Te": 30}, "structure": {"method": "A learned potential's quench, last relaxed in r²SCAN+rVV10 by our DFT code.", "cubic_cell_side_angstrom": 11.48, "positions_angstrom": {"Ge": [[4.7, 4.55, 6.78], [4.2, 6.87, 10.57], [9.73, 8.27, 7.5]], "O": [[0.74, 5.65, 5.09], [6.14, 1.35, 8.2], [11.31, 3.11, 10.13], [7.42, 6.34, 0.23], [2.24, 4.75, 9.47], [4.13, 3.19, 7.89], [2.8, 6.19, 3.43], [5.19, 10.54, 5.3], [9.47, 0.59, 4.86], [6.49, 3.78, 6.77], [8.69, 3.47, 4.55], [4.22, 1.91, 1.16], [9.4, 7.29, 9.17], [1.13, 11.4, 9.06], [5.01, 9.76, 8.27], [0.24, 1.1, 2.69], [2.65, 10.87, 4.3], [11.29, 9.01, 8.65], [7.39, 4.97, 2.35], [2.7, 1.92, 3.84], [4.22, 3.95, 2.75], [1.19, 8.21, 4.56], [1.83, 3.65, 1.95], [9.22, 3.85, 0.24], [7.76, 5.93, 4.83], [1.31, 9.14, 10.91], [9.06, 4.83, 7.78], [6.58, 10.74, 10.44], [5.27, 8.3, 10.74], [2.38, 2.5, 10.93], [10.2, 9.32, 5.98], [8.1, 7.43, 7.05], [6.98, 1.33, 5.63], [4.35, 3.66, 5.27], [7.31, 1.89, 11.42], [8.98, 9.82, 8.12], [3.98, 8.63, 3.04], [5.71, 11.45, 1.26], [10.27, 6.33, 0.75], [2.23, 1.74, 6.44], [3.59, 0.73, 8.66], [6.68, 2.51, 2.63], [3.2, 6.86, 0.48], [10.4, 7.64, 3.64], [7.53, 4.23, 9.82], [0.49, 4.57, 7.55], [3.19, 5.47, 6.89], [2.69, 10.48, 6.87], [3.41, 7.13, 9.04], [11.38, 2.64, 4.77], [10.54, 4.16, 2.6], [3.72, 10.91, 10.83], [6.59, 7.72, 2.68], [1.13, 8.12, 1.89], [1.73, 10.74, 1.7], [0.6, 6.6, 10.0], [8.85, 9.8, 3.4], [7.05, 0.02, 3.31], [8.43, 8.67, 0.85], [5.09, 6.36, 4.5], [10.81, 6.96, 6.88], [9.87, 1.38, 0.85], [5.24, 5.45, 10.36], [10.09, 11.18, 10.28], [5.76, 6.11, 6.96], [10.6, 10.31, 1.42]], "Te": [[11.14, 8.05, 10.56], [10.94, 4.59, 0.77], [7.88, 11.11, 4.98], [8.66, 10.39, 1.58], [11.03, 9.29, 4.27], [1.46, 2.96, 9.29], [0.84, 6.67, 3.37], [10.64, 10.92, 8.54], [4.16, 1.49, 7.01], [7.98, 6.06, 8.61], [8.16, 6.94, 1.97], [6.64, 4.58, 11.42], [2.48, 9.09, 1.02], [2.8, 3.92, 4.02], [6.33, 9.18, 9.4], [1.43, 0.93, 4.85], [1.92, 6.16, 8.17], [0.28, 0.34, 0.95], [6.56, 7.16, 5.55], [10.04, 2.37, 3.47], [5.43, 1.11, 2.81], [6.99, 4.09, 3.97], [5.2, 0.62, 10.97], [7.45, 2.26, 7.25], [4.58, 6.9, 2.7], [9.04, 2.11, 10.79], [2.79, 10.42, 8.87], [3.63, 9.59, 5.33], [10.74, 5.17, 6.24], [3.34, 3.6, 0.85]]}}, "density": {"method": "The volume that VASP's r²SCAN+rVV10 gave after the learned potential's quench.", "known_error": "It was 4% from the measured density (root mean square) in 45 oxide glasses and dense films.", "g_per_cm3": 5.6}, "thermal_conductivity": {"method": "Calculated by the harmonic theory of Allen and Feldman, in r²SCAN+rVV10 without spin, by our plane-wave PAW DFT code. That relaxed the cell's atoms again at its volume, to 0.003 eV/Å, and found its force constants by perturbation theory, at 500 eV and Γ. They were interpolated to 4×4×4 wavevectors, with the long-ranged forces of the Born charges. A mode's diffusivity sums its couplings to the others by the heat flux, and we gave that sum's delta function a Gaussian's standard deviation of 0.94 meV, which is four spacings of the lower half of the modes. The modes have Bose–Einstein statistics, and the structure is frozen at every temperature. Anharmonicity, the long free paths of sound waves, any electrons' heat and a film's interfaces are left out.", "known_error": "It usually reads low, and it failed its check on films. For about 55 bulk oxide glasses at room temperature, it gave a median 0.8 of the measured value, and 0.65 to 1.1 for eight in ten. About a quarter of those were measured as diffusivities, which we multiplied by our own heat capacities. For 19 oxide and nitride films the median was 0.8 too, but that range was 0.5 to 1.6, and it predicted the changes between one laboratory's films no better than assuming none. In–Zn and In–Ga–Zn oxides read 0.45 to 0.75, and no oxide of Hf or Zr could be checked. Other temperatures are nearly unchecked, and the cold values can be much lower still, as Si₃N₄'s was at 100 K.", "at_300_k_w_per_m_k": 0.535, "along_x_y_and_z_at_300_k_w_per_m_k": [0.549, 0.512, 0.545], "by_temperature_w_per_m_k": {"100 K": 0.314, "150 K": 0.4, "200 K": 0.46, "250 K": 0.504, "300 K": 0.535, "400 K": 0.576, "500 K": 0.599, "600 K": 0.613}}, "dielectric_response": {"method": "Perturbation theory in r²SCAN+rVV10 by our DFT code, on a shifted 2×2×2 mesh, with the ions' part from the harmonic modes at Γ. One soft mode can dominate that part in a cell.", "known_error": "These weren't themselves checked against measurements. In 356 oxide cells both constants were a median 2% above those of a method in VASP, whose static constant erred by about 25% against measured oxides. That one was 1.6 to 1.8 times too high for five of nine films with much La or Zr, and only 0.4 to 0.6 of the four highest measured constants, those of Nb₂O₅, SrTa₂O₆, LaLuO₃ and a bismuth borate.", "electronic_dielectric_constant": 4.63, "static_dielectric_constant": 25.0, "mean_born_charges_e": {"Ge": 4.06, "O": -2.21, "Te": 4.46}}, "run_times": ["r²SCAN+rVV10 relaxation, perturbation theory with a field and Allen–Feldman sums in our DFT code (99 atoms): 979 s on 16 vCPUs (Intel Xeon)."]}